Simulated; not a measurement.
{"formula": "Hf3Ni4Bi4", "space_group": "I-42m", "property": "point defect", "of": {"defect": "interstitial H"}, "method": {"name": "r²SCAN supercell at one k-point, searched from several starting structures in PBEsol, corrected for its size, and set against HSE06's band edges", "program": "VASP 6.6.1, with our DFT code for the band edges and the permittivity, and pydefect 0.10.1 for the correction", "known_error": "Hydrogen's levels were 0.07 eV from measured ones on average in eight semiconductors; formation energies were 0.5 eV off for Schottky and Frenkel pairs, nearly all in halides, and a like calculation of neutral oxygen vacancies was 0.8 eV off."}, "notes": ["Charges from +1 to −1 were calculated, in a supercell of 55 atoms whose images lie 11.5 Å apart. There, at one mean-value k-point, away from Γ, VASP relaxed 15 defect structures with PBEsol, and then, with r²SCAN, the best at each charge that the defect held. A relaxation stops, often at its first step in the second functional, once it is predicted to gain under 4 meV more in the first or 8 meV in the second, and that gain is counted. One that runs out of steps may have up to 50 meV left. The size correction (after Kumagai and Oba) uses a static permittivity of 24 to 25 by axis.", "This method can miss carriers that trap themselves on low-spin Co in its oxides, so it may miss one on Ni here, and a shallow level may in truth be deep.", "H₂ is taken as no richer than at 1000 K and 1 bar, and all else is at 0 K.", "Only its likeliest places were calculated, so a lower one may have been missed. Only the nearest neighbours are listed, so longer bonds may be left out.", "The remaining notes are on the crystal's structure and ground state.", "Without spin–orbit coupling, the gap in r²SCAN of a compound of Pb, Bi or Po can be far wider than the real one, as it is in PbTe and Bi₂Te₃."], "structure": {"cell": {"a": 6.18, "c": 12.161}, "sites": [["Hf", "2a", 0, 0, 0], ["Hf", "4d", 0, 0.5, 0.25], ["Ni", "8i", 0.2339, 0.2339, 0.1305], ["Bi", "4c", 0, 0.5, 0], ["Bi", "4e", 0, 0, 0.2686]], "relaxed_in": "r²SCAN", "starting_structure": "a calculated one from the Open Quantum Materials Database"}, "values": {"host_band_gap_eV": 0.56, "stable_charges": [1, 0], "transition_levels": [{"charges": "+1/0", "above_valence_band_eV": 0.55, "below_conduction_band_eV": 0.01, "kind": "shallow donor"}], "formation_energy_with_fermi_level_at_valence_band_top_eV": {"+1": 0.84, "0": 1.39, "-1": 2.37}, "formation_energy_with_fermi_level_in_mid_gap_eV": 1.12, "growth_for_these_energies": {"favours_the_defect": "most", "chemical_potentials_from_elements_at_0_K_eV": {"H": -0.71}, "in_equilibrium_with": ["H₂ gas at 1000 K and 1 bar"]}}, "ground_state": {"method": "r²SCAN", "program": "our DFT code", "energy_above_hull_meV_per_atom": 0, "magnetic_order": "none"}, "notes_on_the_results": {"notes": ["Aligned by the mean electrostatic potential, HSE06's valence-band top lies 0.13 eV below r²SCAN's, and its conduction-band bottom 0.07 eV below r²SCAN's, whose gap is 0.49 eV with the supercell's settings. These values leave out spin–orbit coupling, which hardly changes the ground state's gap. Unless it is said below, a deep level stays put while those edges move, so its depth changes by that edge's shift.", "The level (+1/0) is shallow: no deeper state of its electron was found by a search that began in PBEsol, and a hydrogen-like model with a calculated band mass of 0.35 free-electron masses binds it by under 0.01 eV. No negative state was found to be stable in the gap (though the crossing (+1/−1) lies only 0.21 eV inside the conduction band).", "At a charge of +1, it has 1 Ni at 1.46 Å.", "At a charge of −1 it or the atoms near it can rearrange, but the best such structure that was found misses being stable by 0.42 eV where it comes nearest: it has 3 Hf at 2.25 to 2.66 Å, 2 Bi at 2.64 to 2.67 Å and 1 Ni at 2.73 Å."]}, "run_times": {"this_property": ["Our DFT code, r²SCAN single point (11 atoms, 36 k-points): 15 s on 4 vCPUs (Intel Xeon).", "Our DFT code, HSE06 single point with band energies (11 atoms, 75 k-points, bands at 8 k-points): 2.6 min on 16 vCPUs (AMD EPYC).", "Our DFT code, r²SCAN single point with band energies (11 atoms, 75 k-points, bands at 4 k-points): 20 s on 4 vCPUs (Intel Xeon).", "Our DFT code, r²SCAN DFPT Γ-point phonons, permittivity and Born charges with their ground state (11 atoms, 5×5×5 k-mesh, 7×7×7 k-mesh for the density and further k-points of its own for the field's response): 3.6 min on 16 vCPUs (Intel Xeon).", "pydefect, finite-size charge corrections, 15 runs: 2 s each on 4 vCPUs (AMD EPYC), summing to 30 s.", "Its runs, timed or not, include those on the perfect crystal, and any on an element, but not those behind its hull of competing phases."]}}